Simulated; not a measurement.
{"formula": "Sr6N3HCl2", "space_group": "P-3m1", "property": "spin–orbit splittings at the band edges", "method": {"name": "r²SCAN with spin–orbit coupling", "program": "dft", "known_error": "In our tests on 11 semiconductors with no atom heavier than tellurium, r²SCAN's split-off energies were typically 5% under the measured ones (in Carrier and Wei, arXiv:cond-mat/0403409), while its gaps are usually too narrow, and its spin splittings have had only one test against measurement (Sakano et al., arXiv:1205.3005)."}, "notes": ["The bands, and so the gap, were made self-consistent with spin–orbit coupling, with no atom moved.", "The crystal has an inversion, which with time reversal keeps every level twofold, so no band's spins are split.", "Coordinates of k are in the reciprocal axes of the conventional cell.", "The remaining notes are on the crystal's structure and ground state.", "The gap in r²SCAN is typically 20 to 30% too narrow, by our tests."], "structure": {"cell": {"a": 3.863, "c": 20.376}, "sites": [["Sr", "2c", 0, 0, 0.2806], ["Sr", "2d", "1/3", "2/3", 0.0661], ["Sr", "2d", "1/3", "2/3", 0.5873], ["N", "1a", 0, 0, 0], ["N", "2d", "1/3", "2/3", 0.3464], ["H", "1b", 0, 0, 0.5], ["Cl", "2d", "1/3", "2/3", 0.8267]], "relaxed_in": "r²SCAN", "starting_structure": "a calculated one, made by putting other elements into a structure from the Materials Project or the Crystallography Open Database and relaxing it with the learned potential PET-OMat"}, "values": {"r²SCAN_gap_without_the_coupling_eV": 2.23, "r²SCAN_gap_with_the_coupling_eV": 2.22, "valence_top_at": "near k = (0, 0.5, 0.47)", "conduction_bottom_at": "near k = (0, 0.5, 0.47)", "valence_spin_splitting_meV": 0, "valence_spin_splitting_coefficient_α_eV_Å": 0, "conduction_spin_splitting_meV": 0, "conduction_spin_splitting_coefficient_α_eV_Å": 0}, "ground_state": {"method": "r²SCAN", "program": "dft", "energy_above_hull_meV_per_atom": 1, "magnetic_order": "none"}, "notes_on_the_results": {"notes": ["Without the coupling, neither edge is a threefold level that lies clear of the other bands, so no split-off energy is given."]}, "run_times": {"this_property": ["r²SCAN+SOC single point with band energies (12 atoms, 36 k-points, with a search for the band edges over many further k-points): 11 s on 16 vCPUs (Intel Xeon)."]}}